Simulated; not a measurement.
{"series": "Rh(Me-amd)* → Rh(CH3NC(CH3)NCH2)* + H* (Me-amd is N,N'-dimethylacetamidinate, C4H9N2), on the clean faces of conductors", "what_changes": "the face", "about": "These values are gathered from the members' own records, and the series may have further members that aren't given here. A pair of members is compared in the methods that have both. The methods disagree on it if two put it in opposite orders, each by more than any stated margin, and it's otherwise too close to tell if one is within that margin. Signs are counted likewise. A percentage is null where the mean size is within the margin. Agreement between methods doesn't show that they're right.", "quantities": [{"quantity": "the reaction's energy, in eV", "methods_and_checks": ["Plane-wave PAW DFT. rev-vdW-DF2 made the structures and vibrations, from starts that learned potentials proposed, and r²SCAN+rVV10, optB88-vdW and RPBE are single points on those structures. optB88-vdW is close kin to rev-vdW-DF2, so their agreement shows little, and RPBE has no dispersion, so it binds large fragments too weakly. A star marks what is adsorbed. Each fragment is alone in its cell on a clean face, where a film that grows is crowded and rough. Energies are electronic, with no zero-point energy unless they say so. Against 9 binding energies of H, O and small molecules on Ru, Rh and Ir, derived from measurements, the mean absolute error was 0.33 eV (29% of the mean size) in rev-vdW-DF2, 0.49 (43%) in r²SCAN+rVV10, 0.33 (29%) in optB88-vdW and 0.29 (25%) in RPBE. In rev-vdW-DF2, all of them were too strong. RPBE's error is mostly that of NH₃ and two alkanes, which it binds too weakly or not at all. In rev-vdW-DF2, 7 differences between them of over 0.2 eV (0.61 on average) were 25% off, and 100% had the right sign. So rev-vdW-DF2 missed our pass mark (0.2 eV and 25%, with differences under 50% off and 85% right in sign). Trends between faces are barely tested. No measured case had a halogen, a precursor or a large ligand, or was on Mo or a compound. In all 26 whole reactions that were checked against tabulated enthalpies (of metal halides, carbonyls and RuO₄), all four methods put the way from the gaseous precursor to the film too far uphill, by a mean 1.6 to 1.9 eV a molecule (47% to 57% of the mean size). Their spread doesn't show this error, and how it's shared among the steps is unknown."], "members": [{"member": "Rh(111)", "rev-vdW-DF2": -0.37, "r²SCAN+rVV10": -0.45, "optB88-vdW": -0.2, "RPBE": -0.05}, {"member": "RhAl(110)", "rev-vdW-DF2": -0.22, "r²SCAN+rVV10": -0.27, "optB88-vdW": -0.12, "RPBE": -0.15}], "agreement": {"margin": 0.05, "all methods but RPBE": {"on_each_member's_sign": {"agree": 2, "disagree": 0}, "on_each_pair's_order": {"agree": 1, "disagree": 0}}, "all methods": {"on_each_member's_sign": {"agree": 1, "disagree": 0, "too_close_to_tell": 1}, "on_each_pair's_order": {"agree": 0, "disagree": 1}}, "r²SCAN+rVV10 against rev-vdW-DF2": {"on_each_member's_sign": {"agree": 2, "disagree": 0}, "on_each_pair's_order": {"agree": 1, "disagree": 0}, "mean_difference": -0.065, "mean_absolute_difference_as_percent_of_the_mean_size": 22.0, "mean_absolute_difference_in_changes_between_members_as_percent_of_their_mean_size": 20.0}, "optB88-vdW against rev-vdW-DF2": {"on_each_member's_sign": {"agree": 2, "disagree": 0}, "on_each_pair's_order": {"agree": 1, "disagree": 0}, "mean_difference": 0.135, "mean_absolute_difference_as_percent_of_the_mean_size": 45.8, "mean_absolute_difference_in_changes_between_members_as_percent_of_their_mean_size": 46.7}, "RPBE against rev-vdW-DF2": {"on_each_member's_sign": {"agree": 1, "disagree": 0, "too_close_to_tell": 1}, "on_each_pair's_order": {"agree": 0, "disagree": 1}, "mean_difference": 0.195, "mean_absolute_difference_as_percent_of_the_mean_size": 66.1, "mean_absolute_difference_in_changes_between_members_as_percent_of_their_mean_size": 166.7}}}, {"quantity": "the barrier, as the rise from the reactants to the highest of them, the top and the products, in eV", "methods_and_checks": ["Plane-wave PAW DFT. rev-vdW-DF2 made the structures and vibrations, from starts that learned potentials proposed, and r²SCAN+rVV10, optB88-vdW and RPBE are single points on those structures. optB88-vdW is close kin to rev-vdW-DF2, so their agreement shows little, and RPBE has no dispersion, so it binds large fragments too weakly. A star marks what is adsorbed. Each fragment is alone in its cell on a clean face, where a film that grows is crowded and rough. Energies are electronic, with no zero-point energy unless they say so. Against 15 barriers of small molecules on Ru, Rh, Ir and NiAl, derived from measurements (three are those of functionals that match molecular beams, one of them RPBE), the mean absolute error was 0.41 eV (46% of the mean size) in rev-vdW-DF2, 0.50 (55%) in r²SCAN+rVV10, 0.35 (39%) in optB88-vdW and 0.16 (18%) in RPBE. On average rev-vdW-DF2 put the 7 from the gas 0.56 eV (77%) too low, the 5 splittings on the surface 0.29 eV (31%) too low and the 3 recombinations 0.28 eV (22%) too high. In rev-vdW-DF2, 29 differences between them of over 0.2 eV (0.87 on average) were 58% off, and 86% had the right sign. So rev-vdW-DF2 missed our pass mark (0.2 eV and 25%, with differences under 50% off and 85% right in sign). RPBE met it. Trends between faces are barely tested. No measured case had a halogen, a precursor or a large ligand, or was on Mo or a silicide. In all 26 whole reactions that were checked against tabulated enthalpies (of metal halides, carbonyls and RuO₄), all four methods put the way from the gaseous precursor to the film too far uphill, by a mean 1.6 to 1.9 eV a molecule (47% to 57% of the mean size). Their spread doesn't show this error, and how it's shared among the steps is unknown."], "members": [{"member": "Rh(111)", "rev-vdW-DF2": 0.51, "r²SCAN+rVV10": 0.47, "optB88-vdW": 0.69, "RPBE": 0.82}, {"member": "RhAl(110)", "rev-vdW-DF2": 0.67, "r²SCAN+rVV10": 0.73, "optB88-vdW": 0.72, "RPBE": 0.41}], "agreement": {"margin": 0.05, "all methods but RPBE": {"on_each_member's_sign": {"agree": 2, "disagree": 0}, "on_each_pair's_order": {"agree": 0, "disagree": 0, "too_close_to_tell": 1}}, "all methods": {"on_each_member's_sign": {"agree": 2, "disagree": 0}, "on_each_pair's_order": {"agree": 0, "disagree": 1}}, "r²SCAN+rVV10 against rev-vdW-DF2": {"on_each_member's_sign": {"agree": 2, "disagree": 0}, "on_each_pair's_order": {"agree": 1, "disagree": 0}, "mean_difference": 0.01, "mean_absolute_difference_as_percent_of_the_mean_size": 8.5, "mean_absolute_difference_in_changes_between_members_as_percent_of_their_mean_size": 62.5}, "optB88-vdW against rev-vdW-DF2": {"on_each_member's_sign": {"agree": 2, "disagree": 0}, "on_each_pair's_order": {"agree": 0, "disagree": 0, "too_close_to_tell": 1}, "mean_difference": 0.115, "mean_absolute_difference_as_percent_of_the_mean_size": 19.5, "mean_absolute_difference_in_changes_between_members_as_percent_of_their_mean_size": 81.2}, "RPBE against rev-vdW-DF2": {"on_each_member's_sign": {"agree": 2, "disagree": 0}, "on_each_pair's_order": {"agree": 0, "disagree": 1}, "mean_difference": 0.025, "mean_absolute_difference_as_percent_of_the_mean_size": 48.3, "mean_absolute_difference_in_changes_between_members_as_percent_of_their_mean_size": 356.2}}}]}